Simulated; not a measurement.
{"formula": "YIrO5", "space_group": "C2/c", "property": "phonon spectrum", "method": {"name": "harmonic phonons by finite displacements in r²SCAN", "program": "Our DFT code for the forces and phonopy 4.13 for the interpolation, with our own scripts for the force constants and sums", "known_error": "In our tests of r²SCAN, 11 of 136 crystals with a measured structure had an imaginary mode, and in 7 crystals whose lowest mode was at 20i to 73i cm⁻¹, VASP's lay within 9 cm⁻¹ of it."}, "notes": ["The force constants are from frozen waves at 6 distinct wavevectors, on a superlattice that is at least 11 Å across.", "The electrons are smeared by 0.15 eV, which weakens any anomaly that comes from the Fermi surface.", "The zone's boundary is listed only where a wave doubles the cell.", "In a metal an imaginary mode can depend on the functional: in our test on a compound without moments, one of about 70i cm⁻¹ in r²SCAN was a real 75 in PBEsol.", "The k-points can move a metal's low modes far: in our tests a denser mesh raised one by half in one metal, and made a large imaginary one real in another.", "The dispersion's lines are in the reciprocal axes of the conventional cell, and run from Γ up to the wave that doubles the primitive cell. A point with * is interpolated, which is least sure for the lowest branches, and can make a real mode imaginary.", "A negative frequency is an imaginary one.", "Wavevectors q are in the reciprocal axes of the conventional cell.", "The values leave out spin–orbit coupling."], "caution": "Some of these results are doubtful; see the notes after them.", "structure": {"cell": {"a": 8.935, "b": 6.467, "c": 7.369, "beta": 114.21}, "sites": [["Y", "4e", 0, 0.4595, 0.25], ["Ir", "4a", 0, 0, 0], ["O", "4e", 0, 0.1008, 0.25], ["O", "8f", 0.0141, 0.2964, 0.9686], ["O", "8f", 0.2168, 0.0178, 0.6125]], "relaxed_in": "r²SCAN", "starting_structure": "a calculated one from the Alexandria database"}, "values": {"has_imaginary_modes": true, "most_imaginary_frequency_cm-1": -59, "most_imaginary_at": "q = (1, 0, 0)", "highest_frequency_cm-1": 853, "optical_frequencies_at_gamma_cm-1": [-26, 68, 68, 91, 140, 142, 158, 162, 179, 184, 184, 206, 214, 263, 265, 285, 290, 291, 318, 329, 332, 347, 393, 395, 400, 436, 440, 465, 571, 572, 605, 617, 618, 694, 711, 783, 807, 826, 840], "frequencies_at_zone_boundary_cm-1": {"q = (1, 0, 0)": [-59, -5, 28, 63, 95, 98, 140, 145, 148, 157, 161, 173, 181, 187, 205, 213, 260, 268, 287, 290, 324, 325, 330, 338, 373, 381, 399, 399, 428, 433, 479, 573, 573, 608, 618, 694, 694, 712, 806, 808, 809, 825], "q = (1/2, 1/2, 0)": [-56, 43, 69, 85, 106, 108, 112, 139, 144, 144, 161, 168, 180, 189, 189, 221, 260, 283, 288, 294, 299, 324, 327, 332, 364, 387, 393, 408, 428, 435, 448, 546, 583, 607, 641, 680, 699, 724, 777, 780, 823, 853], "q = (0, 0, 1/2)": [71, 71, 72, 72, 83, 83, 143, 143, 148, 148, 174, 174, 196, 196, 199, 199, 225, 225, 274, 274, 303, 303, 337, 337, 383, 383, 411, 411, 419, 419, 523, 523, 586, 586, 617, 617, 711, 711, 778, 778, 838, 838], "q = (1, 0, 1/2)": [74, 74, 90, 90, 122, 122, 146, 146, 155, 155, 168, 168, 185, 185, 195, 195, 235, 235, 297, 297, 318, 318, 331, 331, 383, 383, 410, 410, 415, 415, 528, 528, 583, 583, 651, 651, 713, 713, 794, 794, 827, 827], "q = (1/2, 1/2, 1/2)": [76, 78, 90, 99, 102, 126, 133, 136, 154, 159, 170, 180, 186, 188, 199, 201, 224, 238, 287, 291, 298, 316, 331, 332, 378, 392, 405, 405, 414, 421, 513, 513, 572, 592, 654, 665, 708, 723, 786, 789, 831, 832]}, "dispersion_cm-1": {"(ζ, 0, 0)": {"ζ = 0": [-26, 0, 0, 0, 68, 68, 91, 139, 142, 158, 162, 179, 184, 184, 206, 214, 263, 265, 285, 290, 291, 318, 329, 332, 347, 393, 395, 400, 436, 440, 465, 571, 572, 605, 617, 618, 694, 711, 783, 807, 826, 840], "ζ = 1/2*": [-30, -27, 31, 67, 83, 100, 105, 110, 149, 155, 164, 181, 187, 193, 204, 212, 272, 278, 281, 289, 309, 315, 330, 332, 354, 391, 395, 399, 432, 438, 473, 571, 572, 601, 624, 649, 693, 725, 773, 784, 832, 850], "ζ = 1": [-59, -5, 28, 63, 95, 98, 140, 145, 148, 157, 161, 173, 181, 187, 205, 213, 260, 268, 287, 290, 324, 325, 330, 338, 373, 381, 399, 399, 428, 433, 479, 573, 573, 608, 618, 694, 694, 712, 806, 808, 809, 825]}, "(0, ζ, 0)": {"ζ = 0": [-26, 0, 0, 0, 68, 68, 91, 139, 142, 158, 162, 179, 184, 184, 206, 214, 263, 265, 285, 290, 291, 318, 329, 332, 347, 393, 395, 400, 436, 440, 465, 571, 572, 605, 617, 618, 694, 711, 783, 807, 826, 840], "ζ = 1/2*": [-22, 18, 48, 80, 116, 119, 124, 126, 142, 150, 156, 162, 183, 184, 188, 224, 268, 285, 286, 290, 304, 317, 326, 331, 355, 391, 397, 403, 431, 436, 448, 548, 583, 604, 641, 681, 700, 712, 797, 799, 821, 833], "ζ = 1": [-59, -5, 28, 63, 95, 98, 140, 145, 148, 157, 161, 173, 181, 187, 205, 213, 260, 268, 287, 290, 324, 325, 330, 338, 373, 381, 399, 399, 428, 433, 479, 573, 573, 608, 618, 694, 694, 712, 806, 808, 809, 825]}, "(0, 0, ζ)": {"ζ = 0": [-26, 0, 0, 0, 68, 68, 91, 139, 142, 158, 162, 179, 184, 184, 206, 214, 263, 265, 285, 290, 291, 318, 329, 332, 347, 393, 395, 400, 436, 440, 465, 571, 572, 605, 617, 618, 694, 711, 783, 807, 826, 840], "ζ = 1/4*": [39, 40, 56, 72, 75, 89, 97, 127, 157, 166, 170, 181, 182, 189, 194, 209, 234, 254, 275, 285, 298, 311, 333, 335, 365, 391, 397, 404, 428, 434, 484, 557, 575, 601, 616, 618, 700, 713, 779, 794, 832, 840], "ζ = 1/2": [71, 71, 72, 72, 83, 83, 143, 143, 148, 148, 174, 174, 196, 196, 199, 199, 225, 225, 274, 274, 303, 303, 337, 337, 383, 383, 411, 411, 419, 419, 523, 523, 586, 586, 617, 617, 711, 711, 778, 778, 838, 838]}}, "density_of_states": {"bin_width_cm-1": 50, "percent_of_modes": [2, 8, 10, 15, 5, 8, 9, 7, 8, 2, 2, 5, 4, 3, 4, 4, 5, 0], "percent_imaginary": 0.9}, "mean_frequency_cm-1": null, "zero_point_energy_meV_per_atom": null, "vibrational_entropy_J_per_K_mol_atoms": null, "isochoric_heat_capacity_J_per_K_mol_atoms": null}, "ground_state": {"method": "r²SCAN", "program": "our DFT code", "energy_above_hull_meV_per_atom": 135, "magnetic_order": "none"}, "notes_on_the_results": {"notes": ["The imaginary modes weren't calculated again with more k-points, although too few can make one where the bands are steep.", "There are imaginary modes at 3 of the 6 wavevectors that were calculated. The lowest calculated mode is 59i cm⁻¹ at the zone-boundary point q = (1, 0, 0). It has 61% of its kinetic energy on Ir, 21% on Y and 18% on O, and moves the atoms mostly along c. So the crystal, as calculated, would distort at 0 K, unless zero-point motion prevents it. Heat can make such a structure stable, which harmonic phonons can't show.", "The sums over the modes don't count as values, since they need every mode to be real. With every imaginary mode, which is 0.9% of all, taken as a real one of the same size, the sums over the zone give a mean frequency of 359 cm⁻¹, a zero-point energy of 66.8 meV per atom, and at 298 K an entropy of 21.4 and a heat capacity of 18.9 J/(K·mol of atoms). The lowest gap in the spectrum runs from 338 to 347 cm⁻¹.", "It's calculated as a metal, without LO–TO splitting, so if the real crystal has a gap, the top of each band of modes may be too low.", "The remaining notes are on the crystal's structure and ground state.", "Spin–orbit coupling takes the ground state's density of states at the Fermi level from 0.43 to 0.32 per eV per atom."]}, "run_times": {"this_property": ["Our DFT code, r²SCAN single point, 108 runs: from 14 s (14 atoms, 256 k-points) to 54 s (28 atoms, 128 k-points) on 16 vCPUs (AMD EPYC), summing to 55 min.", "phonopy, phonon spectrum and thermal properties from given force constants (14 atoms): 2 s on 4 vCPUs (Intel Xeon).", "phonopy, phonon density of states from given force constants (14 atoms): 2 s on 4 vCPUs (Intel Xeon).", "phonopy, phonon dispersion from given force constants (14 atoms): 1 s on 4 vCPUs (Intel Xeon).", "Together these used 15 vCPU-hours."]}}